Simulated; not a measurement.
{"material": "LaIr₅ on 4H-SiC(000-1)", "family": "contacts to silicon carbide", "design": {"semiconductor": "4H-SiC", "face": "(000-1)", "contact": "LaIr5"}, "name": "LaIr₅ on 4H-SiC(000-1)", "semiconductor": "4H-SiC", "semiconductor_face": "(000-1)", "contact": "LaIr5", "contact_structure": "relaxed from COD 1523280", "contact_space_group": "P6/mmm", "spin": "none, so any magnetic order is left out", "terminating_element": null, "segregated_element": null, "method": "Periodic cells of alternating semiconductor and contact, each with two interfaces and its own orientation of the contact, which takes the strain. The learned potential PET-MAD chose each cell's endings and arrangement. Our DFT code then relaxed all but the semiconductor's middle in r²SCAN (with that build's own PAW datasets, at 570 eV). That build's own runs of the bulk crystals set its energies and levels against tables of the crystals' lattices, energies of formation and HSE06 band edges. Those tables and the comparison with measurements were made beforehand, with older builds of our DFT code. The potential searched the cell twice, on slabs with 6 and with 12 Å of the contact, and the first structure was kept unless the second was over 0.02 J/m² lower by that potential. A barrier joins r²SCAN's Fermi level to the bulk's HSE06 band edges through the electrostatic potential in that middle, with spin–orbit coupling in the valence edge. It is the named face's, and the interface energy is the mean of that face's and the opposite one's. The interface energy is against the bulk semiconductor and the strained contact, whose strain energy is the learned potential's, at the chemical potentials given, which are in the middle of any range that is left free, and against the pure element for any added atoms. That with no reservoir has each cell at the potentials that favour it least, of those that the two crystals allow. A relaxation has settled once its forces are under 0.12 eV/Å and the next step promises under 0.03 eV, or once they are under 0.35 eV/Å and two steps have gained under 0.03 eV.", "check_against_measurements": {"summary": "This method failed its comparison with measurements on such contacts. Against 8 published barriers of cleanly laid or reacted contacts on bare 6H-SiC, it was 0.39 eV off (root mean square), and 0.18 eV too high on average. Seven more, on oxygen-covered 3C-SiC, were 0.71 eV too low. Over all 15, the difference between two contacts was 0.51 eV off, which is worse than the 0.41 eV of predicting none, and had the right sign in only 12 of 23 pairs that differ by 0.2 eV or more. Most compounds, and interface energies, are unchecked. The calculated gaps are 0.11 to 0.14 eV under the measured ones in Hara's thesis (Kyoto University). So these values are this method's, and aren't known to be a real contact's.", "properties": {}}, "notes": ["on this polar face the barrier is rough, as the potential's slope in the semiconductor's middle is followed in a straight line to the face", "every interface is clean and at 0 K; the search lets the outer 3 to 4 Å of each crystal mix, which for a reactive metal can take up most or all of the contact, as that may be only 11 Å thick", "the search is short and can miss the lowest arrangement, and the barriers have no image lowering or band bending", "the k-mesh is shifted to leave out the zone's centre, so states at a band's very edge aren't sampled; a negative barrier means that the Fermi level lies in the band, and its size is rough", "VASP supplied the band edges' small steps from the k-mesh to the true extrema, and the spin–orbit shift", "the search could add or remove outer atoms, so the element that meets the contact needn't be the one that usually ends this face"], "caution": "Some of these results are doubtful; see the notes after them.", "electron_barrier_eV": 0.99, "hole_barrier_eV": 2.15, "hse06_band_gap_eV": 3.14, "interface_energy_J_per_m2": -0.44, "interface_energy_with_no_reservoir_J_per_m2": 0.03, "values_are": "means over the cells", "cells_without_a_result": 0, "barrier_standard_error_eV": 0.27, "barrier_standard_error_is": "from the 0.27 eV by which such a contact's cells usually scatter", "chemical_potentials_against_the_elements_eV": {"Si": -0.36, "C": -0.36, "La": -0.94, "Ir": -0.19}, "cells": [{"contact_face": "(0001)", "contact_strains_percent": [-0.5, -0.5], "area_angstrom2": 24.6, "formula": "C24Ir20La4Si28", "electron_barrier_eV": 0.99, "hole_barrier_eV": 2.15, "interface_energy_J_per_m2": -0.44, "rough_electron_barrier_at_the_opposite_face_eV": 1.75, "k_mesh": [6, 6, 1], "largest_force_eV_per_angstrom": 0.042, "relaxation_settled": true, "thickest_mixed_layer_angstrom": 0.0, "contact_atoms": 24, "contact_atoms_over_3.6_angstrom_from_the_semiconductors": 17, "structure_from_the_learned_potential": {"lattice_angstrom": [[4.614, 2.664, 0.0], [-4.614, 2.664, 0.0], [-1.628, 0.993, 39.448]], "species": ["La", "Ir", "Ir", "Ir", "Ir", "Ir", "Si", "Si", "Si", "Si", "C", "C", "C", "Si", "Si", "Si", "C", "C", "C", "Si", "Si", "Si", "C", "C", "C", "Si", "Si", "Si", "C", "C", "C", "Si", "Si", "Si", "C", "C", "C", "Si", "Si", "Si", "C", "C", "C", "Si", "Si", "Si", "C", "C", "C", "Si", "Si", "Si", "C", "C", "C", "Si", "Si", "Si", "Ir", "Ir", "La", "Ir", "Ir", "Ir", "Ir", "Ir", "La", "Ir", "Ir", "Ir", "Ir", "Ir", "La", "Ir", "Ir", "Ir"], "cartesian_positions_angstrom": [[-3.007, 3.421, -15.403], [-1.286, 0.917, -14.956], [-0.122, 3.34, -14.96], [1.582, 3.091, -12.872], [-0.388, 4.988, -12.81], [-1.08, 2.334, -12.722], [-3.05, 3.492, -12.43], [1.539, 2.748, -10.451], [-0.072, 5.293, -10.42], [-1.467, 2.63, -10.38], [-3.08, 3.562, -9.871], [3.07, 3.549, -9.706], [0.011, 3.558, -9.707], [-3.078, 3.557, -7.917], [0.005, 3.556, -7.85], [3.073, 3.551, -7.849], [-1.548, 4.434, -7.25], [0.008, 1.773, -7.25], [-3.075, 1.792, -7.247], [0.004, 1.775, -5.356], [1.538, 4.449, -5.354], [-1.544, 4.438, -5.356], [1.537, 0.891, -4.713], [-1.539, 0.89, -4.723], [-0.001, 3.554, -4.723], [1.538, 0.888, -2.832], [-1.538, 0.888, -2.832], [0.0, 3.552, -2.832], [-1.538, 2.664, -2.209], [0.0, 0.0, -2.209], [1.538, 2.664, -2.209], [-1.538, 2.664, -0.315], [0.0, 0.0, -0.315], [1.538, 2.664, -0.315], [1.538, 0.888, 0.315], [-1.538, 0.888, 0.315], [0.0, 3.552, 0.315], [1.538, 0.888, 2.203], [-1.538, 0.888, 2.203], [0.0, 3.552, 2.203], [0.0, 1.776, 2.826], [1.538, 4.44, 2.826], [-1.538, 4.44, 2.826], [0.0, 1.776, 4.718], [1.538, 4.439, 4.718], [-1.538, 4.44, 4.718], [1.539, 0.887, 5.356], [-1.539, 0.888, 5.356], [-0.0, 3.552, 5.356], [-0.001, 3.549, 7.241], [1.538, 0.885, 7.241], [-1.54, 0.886, 7.241], [-4.614, 2.662, 7.862], [1.537, 2.66, 7.864], [-1.538, 2.66, 7.867], [-0.003, 0.086, 9.732], [1.46, 2.623, 9.737], [-1.46, 2.619, 9.74], [-1.547, 4.44, 11.2], [1.531, 4.45, 11.201], [0.001, 1.767, 12.275], [-2.288, 3.096, 13.571], [0.0, 4.443, 13.857], [2.293, 3.1, 13.767], [2.908, 1.618, 15.831], [-2.913, 1.933, 15.832], [-0.002, 1.775, 16.009], [-2.308, 3.106, 18.22], [2.3, 3.108, 18.006], [-0.006, 4.444, 17.778], [3.319, 1.841, 20.146], [-3.324, 1.695, 20.144], [-0.005, 1.769, 20.076], [-2.321, 3.097, 22.08], [2.318, 3.099, 22.235], [-0.002, 4.391, 22.509]]}, "structure_relaxed_in_r2scan": {"lattice_angstrom": [[4.614, 2.664, 0.0], [-4.614, 2.664, 0.0], [-1.658, 0.986, 39.429]], "species": ["La", "Ir", "Ir", "Ir", "Ir", "Ir", "Si", "Si", "Si", "Si", "C", "C", "C", "Si", "Si", "Si", "C", "C", "C", "Si", "Si", "Si", "C", "C", "C", "Si", "Si", "Si", "C", "C", "C", "Si", "Si", "Si", "C", "C", "C", "Si", "Si", "Si", "C", "C", "C", "Si", "Si", "Si", "C", "C", "C", "Si", "Si", "Si", "C", "C", "C", "Si", "Si", "Si", "Ir", "Ir", "La", "Ir", "Ir", "Ir", "Ir", "Ir", "La", "Ir", "Ir", "Ir", "Ir", "Ir", "La", "Ir", "Ir", "Ir"], "cartesian_positions_angstrom": [[-2.978, 3.432, -15.415], [-1.246, 0.938, -14.951], [-0.109, 3.334, -14.956], [1.586, 3.103, -12.865], [-0.387, 5.005, -12.806], [-1.09, 2.359, -12.73], [-3.048, 3.504, -12.45], [1.539, 2.74, -10.45], [-0.066, 5.292, -10.425], [-1.477, 2.633, -10.392], [-3.082, 3.559, -9.86], [3.071, 3.548, -9.715], [0.009, 3.554, -9.715], [-3.078, 3.555, -7.908], [0.004, 3.552, -7.854], [3.073, 3.549, -7.854], [-1.545, 4.433, -7.245], [0.006, 1.771, -7.245], [-3.076, 1.788, -7.244], [0.004, 1.771, -5.353], [1.538, 4.446, -5.353], [-1.543, 4.435, -5.353], [1.538, 0.888, -4.712], [-1.539, 0.887, -4.721], [0.0, 3.55, -4.721], [1.538, 0.888, -2.832], [-1.538, 0.888, -2.832], [0.0, 3.552, -2.832], [-1.538, 2.664, -2.209], [0.0, 0.0, -2.209], [1.538, 2.664, -2.209], [-1.538, 2.664, -0.315], [0.0, 0.0, -0.315], [1.538, 2.664, -0.315], [1.538, 0.888, 0.315], [-1.538, 0.888, 0.315], [0.0, 3.552, 0.315], [1.538, 0.888, 2.203], [-1.538, 0.888, 2.203], [0.0, 3.552, 2.203], [0.0, 1.776, 2.826], [1.538, 4.44, 2.826], [-1.538, 4.44, 2.826], [0.0, 1.776, 4.72], [1.538, 4.439, 4.717], [-1.537, 4.44, 4.717], [1.54, 0.887, 5.352], [-1.539, 0.888, 5.355], [-0.0, 3.553, 5.353], [0.001, 3.554, 7.238], [1.54, 0.886, 7.237], [-1.539, 0.887, 7.242], [-4.612, 2.668, 7.864], [1.534, 2.66, 7.862], [-1.534, 2.663, 7.866], [0.011, 0.076, 9.742], [1.455, 2.616, 9.737], [-1.472, 2.639, 9.748], [-1.541, 4.465, 11.183], [1.548, 4.429, 11.182], [0.008, 1.774, 12.26], [-2.292, 3.107, 13.609], [0.009, 4.444, 13.802], [2.314, 3.109, 13.738], [2.903, 1.645, 15.825], [-2.896, 1.916, 15.828], [0.006, 1.784, 16.03], [-2.308, 3.116, 18.172], [2.311, 3.117, 17.998], [-0.002, 4.45, 17.82], [3.313, 1.866, 20.145], [-3.32, 1.69, 20.136], [0.006, 1.773, 20.091], [-2.305, 3.09, 22.114], [2.314, 3.1, 22.264], [0.001, 4.39, 22.463]]}}], "notes_on_the_results": {"notes": ["a negative interface energy may mean that the two crystals gain by reacting, or may come from where a free chemical potential was put in its range. The barrier is that of the arrangements found, and another search could give a different one", "the search could add or remove atoms at the chemical potentials given, as if from a reservoir, and the interface energy includes what that gained; had the two crystals been their only source, with pure elements left over, the same cells would give 0.03 J/m², or less if those elements reacted in turn"]}, "run_times": ["structure search with the learned potential PET-MAD (74 atoms): 325 s on 16 vCPUs (AMD EPYC).", "structure search with the learned potential PET-MAD (76 atoms): 492 s on 16 vCPUs (Intel Xeon).", "r²SCAN relaxation of a contact's cell in our DFT code (76 atoms): 160 s on 16 vCPUs (Intel Xeon).", "r²SCAN single point of a contact's cell in our DFT code (76 atoms): 132 s on 16 vCPUs (Intel Xeon).", "r²SCAN single point of the bulk semiconductor in our DFT code (8 atoms): 5 s on 16 vCPUs (AMD EPYC).", "r²SCAN single points of the bulk references in our DFT code, 4 runs (1 to 8 atoms): 5 to 74 s each on 8 vCPUs (Intel Xeon).", "r²SCAN single points of the bulk references in our DFT code, 2 runs (1 to 2 atoms): 3 to 5 s each on 16 vCPUs (AMD EPYC)."]}